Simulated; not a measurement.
{"series": "Ions by the loss of Me from MMeF, in the gas", "what_changes": "the central atom, M", "about": "These values are gathered from the members' own records, and the series may have further members that aren't given here. A pair of members is compared in the methods that have both. The methods disagree on it if two put it in opposite orders, each by more than any stated margin, and it's otherwise too close to tell if one is within that margin. Signs are counted likewise. A percentage is null where the mean size is within the margin. Agreement between methods doesn't show that they're right.", "quantities": [{"quantity": "the threshold at 0 K of dissociative attachment, with the electron on what is lost, in eV", "methods_and_checks": ["A threshold is the least energy that an electron has to bring for the parts at rest, with no barrier or resonance calculated, and a negative one means that the step gives out energy. Single points in PySCF, in a triple-zeta basis with diffuse functions (quadruple zeta for CCSD(T)), on ωB97X-D3(BJ) structures, with a shared spin–orbit shift and, unless the value is vertical, zero-point energy. A member may never have been made. Each ion has the lowest form that any start reached. Other isomers weren't searched for, and may lie lower. Thresholds of attachment aren't checked against measurements."], "members": [{"member": "e⁻ + TiMeF → TiF + CH3⁻", "ωB97M-V": 2.7, "PBE0-D3(BJ)": 2.73, "r²SCAN-D4": 2.74, "B2GP-PLYP-D3(BJ)": 2.76, "CCSD(T)": 2.8}, {"member": "e⁻ + ZrMeF → ZrF + CH3⁻", "note": "The methods disagree on the spin of ZrF: the quartet is lower in PBE0-D3(BJ) and r²SCAN-D4, by up to 0.18 eV. The relaxed ZrF is taken as the doublet in every method. The singlet of ZrMeF lies too close to its triplet to be sure of its spin. Its own record has more doubts.", "ωB97M-V": 2.84, "PBE0-D3(BJ)": 3.25, "r²SCAN-D4": 3.1, "B2GP-PLYP-D3(BJ)": 2.97, "CCSD(T)": 2.7}, {"member": "e⁻ + HfMeF → HfF + CH3⁻", "ωB97M-V": 2.86, "PBE0-D3(BJ)": 2.96, "r²SCAN-D4": 3.07, "B2GP-PLYP-D3(BJ)": 2.95, "CCSD(T)": 2.88}, {"member": "e⁻ + MoMeF → MoF + CH3⁻", "ωB97M-V": 2.39, "PBE0-D3(BJ)": 2.48, "r²SCAN-D4": 2.44, "B2GP-PLYP-D3(BJ)": 2.49, "CCSD(T)": 2.37}, {"member": "e⁻ + RuMeF → RuF + CH3⁻", "ωB97M-V": 2.28, "PBE0-D3(BJ)": 2.6, "r²SCAN-D4": 2.68, "B2GP-PLYP-D3(BJ)": 2.52, "CCSD(T)": 2.6}, {"member": "e⁻ + RhMeF → RhF + CH3⁻", "note": "In r²SCAN-D4, RhF slid away from the electronic state that it started in.", "ωB97M-V": 2.04, "PBE0-D3(BJ)": 2.28, "r²SCAN-D4": 2.4, "B2GP-PLYP-D3(BJ)": 2.24, "CCSD(T)": 2.2}, {"member": "e⁻ + IrMeF → IrF + CH3⁻", "note": "IrMeF has 1 further Ir–H contact at a bonding distance (1.93 Å). The spin–orbit shift, which is only rough for a transition metal's ions, is 0.38 eV for this value. The quartet of IrMeF lies too close to its doublet to be sure of its spin.", "ωB97M-V": 2.7, "PBE0-D3(BJ)": 2.93, "r²SCAN-D4": 2.91, "B2GP-PLYP-D3(BJ)": 2.91, "CCSD(T)": 2.85}, {"member": "e⁻ + ZnMeF → ZnF + CH3⁻", "ωB97M-V": 3.23, "PBE0-D3(BJ)": 3.23, "r²SCAN-D4": 3.2, "B2GP-PLYP-D3(BJ)": 3.23, "CCSD(T)": 3.29}, {"member": "e⁻ + BMeF → BF + CH3⁻", "ωB97M-V": 2.0, "PBE0-D3(BJ)": 2.47, "r²SCAN-D4": 2.49, "B2GP-PLYP-D3(BJ)": 2.21, "CCSD(T)": 1.93}, {"member": "e⁻ + GaMeF → GaF + CH3⁻", "ωB97M-V": 0.62, "PBE0-D3(BJ)": 0.86, "r²SCAN-D4": 0.88, "B2GP-PLYP-D3(BJ)": 0.75, "CCSD(T)": 0.63}, {"member": "e⁻ + InMeF → InF + CH3⁻", "ωB97M-V": 0.46, "PBE0-D3(BJ)": 0.62, "r²SCAN-D4": 0.63, "B2GP-PLYP-D3(BJ)": 0.46, "CCSD(T)": 0.38}, {"member": "e⁻ + SiMeF → SiF + CH3⁻", "ωB97M-V": 3.23, "PBE0-D3(BJ)": 3.2, "r²SCAN-D4": 3.12, "B2GP-PLYP-D3(BJ)": 3.17, "CCSD(T)": 3.15}, {"member": "e⁻ + GeMeF → GeF + CH3⁻", "ωB97M-V": 2.73, "PBE0-D3(BJ)": 2.8, "r²SCAN-D4": 2.74, "B2GP-PLYP-D3(BJ)": 2.78, "CCSD(T)": 2.73}, {"member": "e⁻ + SnMeF → SnF + CH3⁻", "ωB97M-V": 2.37, "PBE0-D3(BJ)": 2.44, "r²SCAN-D4": 2.36, "B2GP-PLYP-D3(BJ)": 2.42, "CCSD(T)": 2.37}], "agreement": {"margin": 0.05, "all methods": {"on_each_member's_sign": {"agree": 14, "disagree": 0}, "on_each_pair's_order": {"agree": 71, "disagree": 8, "too_close_to_tell": 12}}, "PBE0-D3(BJ) against ωB97M-V": {"on_each_member's_sign": {"agree": 14, "disagree": 0}, "on_each_pair's_order": {"agree": 77, "disagree": 2, "too_close_to_tell": 12}, "mean_difference": 0.171, "mean_absolute_difference_as_percent_of_the_mean_size": 7.6, "mean_absolute_difference_in_changes_between_members_as_percent_of_their_mean_size": 19.8}, "r²SCAN-D4 against ωB97M-V": {"on_each_member's_sign": {"agree": 14, "disagree": 0}, "on_each_pair's_order": {"agree": 76, "disagree": 3, "too_close_to_tell": 12}, "mean_difference": 0.165, "mean_absolute_difference_as_percent_of_the_mean_size": 8.0, "mean_absolute_difference_in_changes_between_members_as_percent_of_their_mean_size": 23.6}, "B2GP-PLYP-D3(BJ) against ωB97M-V": {"on_each_member's_sign": {"agree": 14, "disagree": 0}, "on_each_pair's_order": {"agree": 81, "disagree": 1, "too_close_to_tell": 9}, "mean_difference": 0.101, "mean_absolute_difference_as_percent_of_the_mean_size": 4.7, "mean_absolute_difference_in_changes_between_members_as_percent_of_their_mean_size": 12.0}, "CCSD(T) against ωB97M-V": {"on_each_member's_sign": {"agree": 14, "disagree": 0}, "on_each_pair's_order": {"agree": 78, "disagree": 4, "too_close_to_tell": 9}, "mean_difference": 0.0307, "mean_absolute_difference_as_percent_of_the_mean_size": 3.7, "mean_absolute_difference_in_changes_between_members_as_percent_of_their_mean_size": 15.1}}}, {"quantity": "the threshold at 0 K of dissociative ionisation, in eV", "methods_and_checks": ["A threshold is the least energy that an electron has to bring for the parts at rest, with no barrier or resonance calculated, and a negative one means that the step gives out energy. Single points in PySCF, in a triple-zeta basis with diffuse functions (quadruple zeta for CCSD(T)), on ωB97X-D3(BJ) structures, with a shared spin–orbit shift and, unless the value is vertical, zero-point energy. A member may never have been made. Each ion has the lowest form that any start reached. Other isomers weren't searched for, and may lie lower. The check that follows covers only the members that are marked as within it. On 16 measured thresholds of dissociative ionisation (of halomethanes, three hydrides and three carbonyls), ωB97M-V is off by a mean of 0.25 eV (2.1%), which passes the limit of 3% that was set beforehand, as do its trends."], "members": [{"member": "e⁻ + TiMeF → TiF⁺ + CH3 + 2 e⁻", "ωB97M-V": 9.58, "PBE0-D3(BJ)": 9.66, "r²SCAN-D4": 9.74, "B2GP-PLYP-D3(BJ)": 9.6, "CCSD(T)": 9.77}, {"member": "e⁻ + ZrMeF → ZrF⁺ + CH3 + 2 e⁻", "note": "The singlet of ZrMeF lies too close to its triplet to be sure of its spin.", "ωB97M-V": 9.66, "PBE0-D3(BJ)": 9.73, "r²SCAN-D4": 9.62, "B2GP-PLYP-D3(BJ)": 9.62, "CCSD(T)": 9.65}, {"member": "e⁻ + HfMeF → HfF⁺ + CH3 + 2 e⁻", "note": "In ωB97M-V, HfF⁺ is a mixture of spins (⟨S²⟩ is 0.38, against 0.00 for a pure singlet), and no energy is corrected for that.", "ωB97M-V": 10.06, "PBE0-D3(BJ)": 10.0, "r²SCAN-D4": 9.96, "B2GP-PLYP-D3(BJ)": 10.05, "CCSD(T)": 10.15}, {"member": "e⁻ + MoMeF → MoF⁺ + CH3 + 2 e⁻", "ωB97M-V": 10.3, "PBE0-D3(BJ)": 10.45, "r²SCAN-D4": 10.57, "B2GP-PLYP-D3(BJ)": 10.34, "CCSD(T)": 10.43}, {"member": "e⁻ + RuMeF → RuF⁺ + CH3 + 2 e⁻", "ωB97M-V": 10.65, "PBE0-D3(BJ)": 10.74, "r²SCAN-D4": 10.71, "B2GP-PLYP-D3(BJ)": 10.68, "CCSD(T)": 10.79}, {"member": "e⁻ + RhMeF → RhF⁺ + CH3 + 2 e⁻", "ωB97M-V": 11.26, "PBE0-D3(BJ)": 11.27, "r²SCAN-D4": 11.28, "B2GP-PLYP-D3(BJ)": 11.36, "CCSD(T)": 11.36}, {"member": "e⁻ + IrMeF → IrF⁺ + CH3 + 2 e⁻", "note": "IrMeF has 1 further Ir–H contact at a bonding distance (1.93 Å). The quartet of IrMeF lies too close to its doublet to be sure of its spin.", "ωB97M-V": 12.09, "PBE0-D3(BJ)": 12.2, "r²SCAN-D4": 12.27, "B2GP-PLYP-D3(BJ)": 12.29, "CCSD(T)": 12.28}, {"member": "e⁻ + ZnMeF → ZnF⁺ + CH3 + 2 e⁻", "ωB97M-V": 12.67, "PBE0-D3(BJ)": 12.66, "r²SCAN-D4": 12.73, "B2GP-PLYP-D3(BJ)": 12.61, "CCSD(T)": 12.68}, {"member": "e⁻ + BMeF → BF⁺ + CH3 + 2 e⁻", "ωB97M-V": 13.13, "PBE0-D3(BJ)": 13.24, "r²SCAN-D4": 13.05, "B2GP-PLYP-D3(BJ)": 13.05, "CCSD(T)": 13.09}, {"member": "e⁻ + GaMeF → GaF⁺ + CH3 + 2 e⁻", "ωB97M-V": 11.3, "PBE0-D3(BJ)": 11.27, "r²SCAN-D4": 11.23, "B2GP-PLYP-D3(BJ)": 11.22, "CCSD(T)": 11.3}, {"member": "e⁻ + InMeF → InF⁺ + CH3 + 2 e⁻", "ωB97M-V": 10.52, "PBE0-D3(BJ)": 10.45, "r²SCAN-D4": 10.38, "B2GP-PLYP-D3(BJ)": 10.47, "CCSD(T)": 10.51}, {"member": "e⁻ + SiMeF → SiF⁺ + CH3 + 2 e⁻", "ωB97M-V": 10.44, "PBE0-D3(BJ)": 10.65, "r²SCAN-D4": 10.56, "B2GP-PLYP-D3(BJ)": 10.46, "CCSD(T)": 10.56}, {"member": "e⁻ + GeMeF → GeF⁺ + CH3 + 2 e⁻", "ωB97M-V": 10.21, "PBE0-D3(BJ)": 10.29, "r²SCAN-D4": 10.24, "B2GP-PLYP-D3(BJ)": 10.21, "CCSD(T)": 10.28}, {"member": "e⁻ + SnMeF → SnF⁺ + CH3 + 2 e⁻", "ωB97M-V": 9.65, "PBE0-D3(BJ)": 9.65, "r²SCAN-D4": 9.57, "B2GP-PLYP-D3(BJ)": 9.58, "CCSD(T)": 9.66}], "agreement": {"margin": 0.05, "all methods": {"on_each_member's_sign": {"agree": 14, "disagree": 0}, "on_each_pair's_order": {"agree": 84, "disagree": 4, "too_close_to_tell": 3}}, "PBE0-D3(BJ) against ωB97M-V": {"on_each_member's_sign": {"agree": 14, "disagree": 0}, "on_each_pair's_order": {"agree": 86, "disagree": 1, "too_close_to_tell": 4}, "mean_difference": 0.0529, "mean_absolute_difference_as_percent_of_the_mean_size": 0.7, "mean_absolute_difference_in_changes_between_members_as_percent_of_their_mean_size": 7.5}, "r²SCAN-D4 against ωB97M-V": {"on_each_member's_sign": {"agree": 14, "disagree": 0}, "on_each_pair's_order": {"agree": 84, "disagree": 4, "too_close_to_tell": 3}, "mean_difference": 0.0279, "mean_absolute_difference_as_percent_of_the_mean_size": 0.9, "mean_absolute_difference_in_changes_between_members_as_percent_of_their_mean_size": 11.1}, "B2GP-PLYP-D3(BJ) against ωB97M-V": {"on_each_member's_sign": {"agree": 14, "disagree": 0}, "on_each_pair's_order": {"agree": 86, "disagree": 0, "too_close_to_tell": 5}, "mean_difference": 0.00143, "mean_absolute_difference_as_percent_of_the_mean_size": 0.5, "mean_absolute_difference_in_changes_between_members_as_percent_of_their_mean_size": 6.7}, "CCSD(T) against ωB97M-V": {"on_each_member's_sign": {"agree": 14, "disagree": 0}, "on_each_pair's_order": {"agree": 86, "disagree": 2, "too_close_to_tell": 3}, "mean_difference": 0.0707, "mean_absolute_difference_as_percent_of_the_mean_size": 0.7, "mean_absolute_difference_in_changes_between_members_as_percent_of_their_mean_size": 7.1}}}, {"quantity": "the threshold at 0 K of dissociative attachment, with the electron on what remains, in eV", "methods_and_checks": ["A threshold is the least energy that an electron has to bring for the parts at rest, with no barrier or resonance calculated, and a negative one means that the step gives out energy. Single points in PySCF, in a triple-zeta basis with diffuse functions (quadruple zeta for CCSD(T)), on ωB97X-D3(BJ) structures, with a shared spin–orbit shift and, unless the value is vertical, zero-point energy. A member may never have been made. Each ion has the lowest form that any start reached. Other isomers weren't searched for, and may lie lower. Thresholds of attachment aren't checked against measurements."], "members": [{"member": "e⁻ + TiMeF → TiF⁻ + CH3", "ωB97M-V": 1.79, "PBE0-D3(BJ)": 1.86, "r²SCAN-D4": 1.88, "B2GP-PLYP-D3(BJ)": 1.8, "CCSD(T)": 1.76}, {"member": "e⁻ + ZrMeF → ZrF⁻ + CH3", "note": "The singlet of ZrMeF lies too close to its triplet to be sure of its spin. In the reference determinant of B2GP-PLYP-D3(BJ), ZrF⁻ is a mixture of spins (⟨S²⟩ is 2.21, against 2.00 for a pure triplet), which makes B2GP-PLYP-D3(BJ) less sure.", "ωB97M-V": 2.11, "PBE0-D3(BJ)": 2.18, "r²SCAN-D4": 2.12, "B2GP-PLYP-D3(BJ)": 2.21, "CCSD(T)": 1.98}, {"member": "e⁻ + HfMeF → HfF⁻ + CH3", "ωB97M-V": 2.93, "PBE0-D3(BJ)": 2.67, "r²SCAN-D4": 2.65, "B2GP-PLYP-D3(BJ)": 2.86, "CCSD(T)": 2.82}, {"member": "e⁻ + MoMeF → MoF⁻ + CH3", "note": "The methods disagree on the spin of MoF⁻: the septet is lower in r²SCAN-D4, by up to 0.07 eV. The relaxed MoF⁻ is taken as the quintet in every method.", "ωB97M-V": 1.56, "PBE0-D3(BJ)": 1.76, "r²SCAN-D4": 1.7, "B2GP-PLYP-D3(BJ)": 1.65, "CCSD(T)": 1.48}, {"member": "e⁻ + RuMeF → RuF⁻ + CH3", "ωB97M-V": 1.21, "PBE0-D3(BJ)": 1.28, "r²SCAN-D4": 1.1, "B2GP-PLYP-D3(BJ)": 1.15, "CCSD(T)": 1.08}, {"member": "e⁻ + RhMeF → RhF⁻ + CH3", "note": "The methods disagree on the spin of RhF⁻: the doublet is lower in ωB97M-V, by up to 0.05 eV. The relaxed RhF⁻ is taken as the quartet in every method. In r²SCAN-D4, RhF⁻ slid away from the electronic state that it started in.", "ωB97M-V": 1.01, "PBE0-D3(BJ)": 0.93, "r²SCAN-D4": 0.85, "B2GP-PLYP-D3(BJ)": 0.93, "CCSD(T)": 0.91}, {"member": "e⁻ + IrMeF → IrF⁻ + CH3", "note": "IrMeF has 1 further Ir–H contact at a bonding distance (1.93 Å). The quartet of IrMeF lies too close to its doublet to be sure of its spin.", "ωB97M-V": 1.14, "PBE0-D3(BJ)": 1.13, "r²SCAN-D4": 0.99, "B2GP-PLYP-D3(BJ)": 1.11, "CCSD(T)": 1.0}, {"member": "e⁻ + ZnMeF → ZnF⁻ + CH3", "ωB97M-V": 1.32, "PBE0-D3(BJ)": 1.28, "r²SCAN-D4": 1.19, "B2GP-PLYP-D3(BJ)": 1.28, "CCSD(T)": 1.4}, {"member": "e⁻ + InMeF → InF⁻ + CH3", "ωB97M-V": 0.32, "PBE0-D3(BJ)": 0.25, "r²SCAN-D4": 0.16, "B2GP-PLYP-D3(BJ)": 0.24, "CCSD(T)": 0.24}, {"member": "e⁻ + SiMeF → SiF⁻ + CH3", "ωB97M-V": 2.54, "PBE0-D3(BJ)": 2.18, "r²SCAN-D4": 1.97, "B2GP-PLYP-D3(BJ)": 2.35, "CCSD(T)": 2.37}, {"member": "e⁻ + GeMeF → GeF⁻ + CH3", "ωB97M-V": 1.88, "PBE0-D3(BJ)": 1.69, "r²SCAN-D4": 1.48, "B2GP-PLYP-D3(BJ)": 1.81, "CCSD(T)": 1.82}, {"member": "e⁻ + SnMeF → SnF⁻ + CH3", "ωB97M-V": 1.37, "PBE0-D3(BJ)": 1.21, "r²SCAN-D4": 1.01, "B2GP-PLYP-D3(BJ)": 1.32, "CCSD(T)": 1.31}], "agreement": {"margin": 0.05, "all methods": {"on_each_member's_sign": {"agree": 12, "disagree": 0}, "on_each_pair's_order": {"agree": 58, "disagree": 4, "too_close_to_tell": 4}}, "PBE0-D3(BJ) against ωB97M-V": {"on_each_member's_sign": {"agree": 12, "disagree": 0}, "on_each_pair's_order": {"agree": 60, "disagree": 3, "too_close_to_tell": 3}, "mean_difference": -0.0633, "mean_absolute_difference_as_percent_of_the_mean_size": 8.2, "mean_absolute_difference_in_changes_between_members_as_percent_of_their_mean_size": 22.8}, "r²SCAN-D4 against ωB97M-V": {"on_each_member's_sign": {"agree": 12, "disagree": 0}, "on_each_pair's_order": {"agree": 60, "disagree": 4, "too_close_to_tell": 2}, "mean_difference": -0.173, "mean_absolute_difference_as_percent_of_the_mean_size": 13.3, "mean_absolute_difference_in_changes_between_members_as_percent_of_their_mean_size": 29.1}, "B2GP-PLYP-D3(BJ) against ωB97M-V": {"on_each_member's_sign": {"agree": 12, "disagree": 0}, "on_each_pair's_order": {"agree": 63, "disagree": 0, "too_close_to_tell": 3}, "mean_difference": -0.0392, "mean_absolute_difference_as_percent_of_the_mean_size": 4.5, "mean_absolute_difference_in_changes_between_members_as_percent_of_their_mean_size": 10.4}, "CCSD(T) against ωB97M-V": {"on_each_member's_sign": {"agree": 12, "disagree": 0}, "on_each_pair's_order": {"agree": 65, "disagree": 0, "too_close_to_tell": 1}, "mean_difference": -0.0842, "mean_absolute_difference_as_percent_of_the_mean_size": 6.1, "mean_absolute_difference_in_changes_between_members_as_percent_of_their_mean_size": 8.6}}}]}